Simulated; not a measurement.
{"formula": "BeAl2O4", "space_group": "Pnma", "property": "the band gap in LAK, TASK, mTASK or HLE17, semilocal stand-ins for a hybrid", "method": {"name": "a meta-GGA made for gaps, starting from the crystal as relaxed in r²SCAN", "program": "VASP 6.6.1", "settings": {"functional": "LAK"}, "run_in": "LAK", "in_general": "Each meta-GGA is self-consistent on the ground state's structure and magnetic order, without spin–orbit coupling. In our tests against measured gaps, mean errors for s–p semiconductors and wide-gap insulators were: TASK +0.1 and −0.5 eV, mTASK +0.4 and +0.5, LAK −0.2 and −2.4, HLE17 −0.3 and −1.7, and r²SCAN −0.6 and −2.5. All were low for oxides with empty d shells, and TASK averaged −0.7 in oxides and fluorides. VASP gives the levels, and our own scripts find the band edges. Any check in GPAW calls Libxc through a wrapper of our own for LAK and HLE17, and makes some of its PAW files afresh."}, "structure": {"cell": {"a": 9.403, "b": 5.473, "c": 4.422}, "sites": [["Be", "4c", 0.0925, 0.25, 0.4328], ["Al", "4a", 0, 0, 0], ["Al", "4c", 0.2726, 0.25, 0.9949], ["O", "4c", 0.0903, 0.25, 0.7868], ["O", "4c", 0.4333, 0.25, 0.241], ["O", "8d", 0.1632, 0.0157, 0.2568]], "relaxed_in": "r²SCAN", "starting_structure": "a measured one from the Crystallography Open Database"}, "values": {"band_gap_in_LAK_in_eV": 7.69, "excess_of_the_least_direct_gap_over_the_band_gap_in_LAK_in_eV": 0}, "notes_on_the_results": {"notes": ["Band gap in LAK, by VASP, on the structure that r²SCAN gave: 7.69 eV, direct, at Γ.", "Band gap in r²SCAN itself, by our DFT code in the ground state: 7.35 eV, direct, at Γ."]}, "run_times": {"this_calculation": ["VASP, LAK ground state and band-edge search (28 atoms, 48 k-points): 4.3 min on 16 vCPUs (Intel Xeon)."]}}